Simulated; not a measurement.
{"formula": "W2MoTe2Se4", "space_group": "P-6m2", "property": "infrared spectrum", "method": {"name": "r²SCAN+rVV10, from the harmonic vibrations at Γ and the Born charges, with the response to a field in r²SCAN", "program": "dft", "known_error": "In our tests of r²SCAN on 200 measured infrared and Raman lines of 41 crystals, half of the frequencies were within 1.6% and nine in ten within 7%, soft ones worst, but no intensity was compared with a measurement."}, "notes": ["By symmetry, the optical modes are 4A1′ + 4E″, seen in Raman spectra alone; 4A2″, seen in infrared spectra alone; and 4E′, seen in both Raman and infrared spectra.", "Only a few kinds of bond are examined in naming a mode's motion, so it may also stretch others.", "The lines are at their harmonic, transverse frequencies. Stability away from Γ wasn't calculated. Intensities are areas, averaged over directions and for a mole of the formula as it's written. A relative one has the largest as 100, and is null where symmetry forbids the line. Brackets give the direction of the field that is absorbed. Only the main shares of the kinetic energy are given.", "The values leave out spin–orbit coupling.", "The remaining notes are on the crystal's structure and ground state.", "Without spin–orbit coupling, a narrow gap in r²SCAN+rVV10 of a compound of Sb, Te, Hg or Tl can be too wide as well as too narrow."], "caution": "Some of these results are doubtful; see the notes after them.", "values": {"infrared_active_lines": 8, "strongest_line_cm-1": 242, "its_intensity_km_per_mol": 331, "total_intensity_km_per_mol": 355, "highest_polar_longitudinal_frequency_cm-1": 302, "lines": [{"frequency_cm-1": 6, "symmetry": "E″", "relative_intensity": null, "raman_active": true, "kinetic_energy": "W 54%, Se 46%"}, {"frequency_cm-1": 20, "symmetry": "E′ (⊥ c)", "relative_intensity": 0, "raman_active": true, "kinetic_energy": "Te 48%, W 18%, Mo 18%"}, {"frequency_cm-1": 28, "symmetry": "A1′", "relative_intensity": null, "raman_active": true, "kinetic_energy": "W 54%, Se 46%"}, {"frequency_cm-1": 32, "symmetry": "A2″ (∥ c)", "relative_intensity": 0, "raman_active": false, "kinetic_energy": "Te 48%, W 18%, Mo 18%"}, {"frequency_cm-1": 120, "symmetry": "E″", "relative_intensity": null, "raman_active": true, "kinetic_energy": "Te 100%"}, {"frequency_cm-1": 171, "symmetry": "E″", "relative_intensity": null, "raman_active": true, "kinetic_energy": "Se 100%", "motion": "stretches W–Se"}, {"frequency_cm-1": 172, "symmetry": "E′ (⊥ c)", "relative_intensity": 0, "raman_active": true, "kinetic_energy": "Se 100%", "motion": "stretches W–Se"}, {"frequency_cm-1": 177, "symmetry": "A1′", "relative_intensity": null, "raman_active": true, "kinetic_energy": "Te 100%", "motion": "stretches Mo–Te"}, {"frequency_cm-1": 242, "symmetry": "E″", "relative_intensity": null, "raman_active": true, "kinetic_energy": "Se 54%, W 46%", "motion": "stretches W–Se"}, {"frequency_cm-1": 242, "symmetry": "E′ (⊥ c)", "relative_intensity": 3, "raman_active": true, "kinetic_energy": "Se 52%, W 44%", "motion": "stretches W–Se"}, {"frequency_cm-1": 242, "symmetry": "E′ (⊥ c)", "relative_intensity": 100, "raman_active": true, "kinetic_energy": "Mo 70%, Te 26%", "motion": "stretches Mo–Te"}, {"frequency_cm-1": 250, "symmetry": "A2″ (∥ c)", "relative_intensity": 0, "raman_active": false, "kinetic_energy": "Se 100%", "motion": "stretches W–Se"}, {"frequency_cm-1": 251, "symmetry": "A1′", "relative_intensity": null, "raman_active": true, "kinetic_energy": "Se 100%", "motion": "stretches W–Se"}, {"frequency_cm-1": 296, "symmetry": "A2″ (∥ c)", "relative_intensity": 3, "raman_active": false, "kinetic_energy": "Mo 71%, Te 27%", "motion": "stretches Mo–Te"}, {"frequency_cm-1": 301, "symmetry": "A2″ (∥ c)", "relative_intensity": 2, "raman_active": false, "kinetic_energy": "Se 53%, W 45%", "motion": "stretches W–Se"}, {"frequency_cm-1": 302, "symmetry": "A1′", "relative_intensity": null, "raman_active": true, "kinetic_energy": "Se 54%, W 46%", "motion": "stretches W–Se"}]}, "structure": {"cell": {"a": 3.372, "c": 20.915}, "sites": [["W", "2g", 0, 0, 0.3295], ["Mo", "1c", "1/3", "2/3", 0], ["Te", "2g", 0, 0, 0.089], ["Se", "2h", "1/3", "2/3", 0.251], ["Se", "2h", "1/3", "2/3", 0.4079]], "relaxed_in": "r²SCAN+rVV10", "starting_structure": "a calculated one from the Alexandria database"}, "ground_state": {"method": "r²SCAN+rVV10", "program": "dft", "energy_above_hull_meV_per_atom": 40, "magnetic_order": "none"}, "notes_on_the_results": {"notes": ["The Born charges, as means over directions and each element's atoms, are −0.86 for W, −2.41 for Mo, 1.20 for Te and 0.43 for Se. A line's dipole needn't follow from the mean Born charges, since their principal values run from −3.25 to −0.74 for Mo and from 0.36 to 1.62 for Te.", "The lowest vibration at Γ, at 6 cm⁻¹, is too near zero to tell whether the crystal would distort.", "In this method a strain lowers the structure's energy, so it is mechanically unstable, and these values are for it undistorted."]}, "run_times": {"this_property": ["r²SCAN+rVV10 finite-difference Γ-point phonons with their ground state (9 atoms, 162 k-points): 1.7 min on 16 vCPUs (Intel Xeon).", "r²SCAN DFPT permittivity and Born charges with their ground state (9 atoms, 162 k-points, further k-points of its own for the field's response): 19 s on 16 vCPUs (AMD EPYC).", "Together these used 32 vCPU-minutes."]}}